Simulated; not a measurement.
{"formula": "PaHTeBr", "space_group": "R3m", "property": "orbital make-up of the electronic states", "method": {"name": "r²SCAN+rVV10, with Löwdin's projections of the states", "program": "our DFT code", "known_error": "In our tests on 61 crystals, our DFT code and VASP agreed within 0.05 eV on a centre and 1 point on a share nine times in ten, but another choice of orbitals often changes a share by 10 to 60% of itself, and typically moves a centre by 0.1 eV, or by 0.3 for an early metal's d and 0.7 for a metal's p."}, "notes": ["Our DFT code projects the states on free atoms' orbitals, made orthogonal by Löwdin's method, and our own script averages over energy, so counts and shares are approximate.", "A shell's centre is the mean energy of the middle 80% of its filled states, over all its element's atoms, and its marks are the means around their 10% and 90% points. Its count includes its share of the bonds, so a formally empty shell has one too.", "Energies are from the Fermi level, and states are counted down to −12 eV, or −17 for Pa 6d, Te 5s, Te 5p and Br 4p. A shell may have gaps between its marks, so its centre is a mean and needn't be a level. Weight in a distant band can pull a mark far out, and the centre too.", "In reality the 5f states of Pa are much changed by spin–orbit coupling and by correlation, which are left out, so their figures are only a rough guide.", "Densities of states are of both spins, and are converged to about 5%, except beside narrow peaks and in dips. Those at the Fermi level are averaged over about 0.1 eV, so beside a steep edge they take in its tail.", "The rest of the states lies in shells that aren't named, such as most elements' outer s, or in no orbital, as between the atoms. Most metals' empty p shells aren't projected on, so their neighbours' counts and shares take in part of that weight.", "The d shell of Pa is wide enough to take in part of the neighbours' states, so its weight in the filled states and at the Fermi level can be too high.", "These states are calculated without spin–orbit coupling, which would split Br 4p and Te 5p.", "The remaining notes are on the crystal's structure and ground state.", "Few compounds of Pa have been made, so a missing competing phase is likelier than usual.", "A partly filled 5f shell has several states in r²SCAN, and a calculation can end in one that is up to 0.1 eV per atom above the lowest, with another gap and another ranking of the magnetic orders. In our tests, r²SCAN's volumes for metals with moments on uranium, plutonium or americium ran from 6% too small to 15% too large.", "The ground state's moments on protactinium are the spins alone, without the orbital moments that spin–orbit coupling brings. The real moments on protactinium, and their order, may be quite different, and in many such metals they vanish.", "DFT can miss strong correlation in the 5f bands of protactinium, so the real states at the Fermi level may be quite different.", "r²SCAN+rVV10 can give a metal moments that are too large, or that the real one lacks, and can choose the wrong order."], "caution": "The crystal's structure or ground state is in some doubt; see the notes after the results.", "values": {"filled_shells": {"Pa 6d": {"electrons_per_atom": 2.5, "centre_eV": -4.36, "lower_mark_eV": null, "upper_mark_eV": -1.9}, "Pa 5f": {"electrons_per_atom": 1.8, "centre_eV": -1.44, "lower_mark_eV": -4.5, "upper_mark_eV": -0.2}, "H 1s": {"electrons_per_atom": 1.0, "centre_eV": -4.96, "lower_mark_eV": -6.5, "upper_mark_eV": -3.2}, "Te 5s": {"electrons_per_atom": 1.7, "centre_eV": -11.08, "lower_mark_eV": -11.5, "upper_mark_eV": -8.6}, "Te 5p": {"electrons_per_atom": 4.1, "centre_eV": -2.55, "lower_mark_eV": -4.1, "upper_mark_eV": -1.7}, "Br 4p": {"electrons_per_atom": 5.1, "centre_eV": -5.16, "lower_mark_eV": -6.2, "upper_mark_eV": -4.0}}, "states_at_the_fermi_level_per_eV_per_atom": null, "mean_states_per_eV_per_atom_in_ranges_from_the_fermi_level": {"−1.5 to 0 eV": 0.19, "−0.3 to 0 eV": 0.21, "0 to 0.3 eV": 0.82, "0 to 1.5 eV": 1.88}, "shares_at_the_fermi_level_percent": {"Pa 5f": 88, "Pa 6d": 6, "Te 5p": 3, "Br 4p": 1, "the rest": 1}, "states_at_the_fermi_level_per_eV_per_atom_of_its_element": null}, "structure": {"cell": {"a": 3.993, "c": 21.622}, "sites": [["Pa", "3a", 0, 0, 0], ["H", "3a", 0, 0, 0.3302], ["Te", "3a", 0, 0, 0.7595], ["Br", "3a", 0, 0, 0.5762]], "relaxed_in": "r²SCAN+rVV10", "starting_structure": "a calculated one from the Alexandria database"}, "ground_state": {"method": "r²SCAN+rVV10", "program": "our DFT code", "energy_above_hull_meV_per_atom": 4, "magnetic_order": "ferromagnetic", "kind_of_order_is_decided_in_this_method": false}, "notes_on_the_results": {"notes": ["Part of Pa 6d lies far down, among the s bands, which pull its lower mark down to −8.8 eV, so that isn't given as a value.", "No value is given for the states at the Fermi level, since the states vary too steeply with energy there for an average to describe them.", "Within 1.5 eV of the Fermi level the density of states, per eV and atom and averaged over about 0.1 eV, is highest (3.51) at +0.75 eV. It stays above half of that from +0.58 to +1.38 eV. Unaveraged, it is under 0.002, as in a gap or a very light band, from about −1.39 to −0.74 eV.", "The remaining notes are on the crystal's structure and ground state.", "The magnetic order is undecided, since the lowest states are too close to rank with confidence."]}, "run_times": {"this_property": ["Our DFT code, r²SCAN+rVV10 single point with density of states (4 atoms, 10×10×10 k-mesh, 19×19×19 k-mesh for the density of states, spin-polarised): 27 s on 16 vCPUs (AMD EPYC)."]}}